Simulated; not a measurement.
{"formula": "WMo2PtN", "space_group": "P4/mmm", "property": "relaxed structure and formation energy", "method": {"name": "r²SCAN", "program": "dft", "known_error": "On compounds other than oxides and halides in our tests, it missed measured formation enthalpies by 0.06 eV per atom and volumes by 1.6% on average. Its competing phases and elements may have used any of our builds. Put on one zero, their energies agreed within 0.13 meV per atom in nine of ten, but about one magnetic run in fifty ended in another state."}, "notes": ["A learned potential took the relaxation's first steps, and DFT finished it. No distortion of lower symmetry was looked for, except any that an order of spins or orbitals brings, so the crystal may be unstable against one.", "The values with spin–orbit coupling rest on a further run, with no atom moved. All the others leave it out.", "The hull is built from a list of measured and predicted phases of these elements, in the same method. Most of those were relaxed by a learned potential and then loosely by DFT, which in a few left the potential's cell as it was.", "In our tests the cohesive energies of 22 transition metals missed by 0.4 eV per atom on average, and a compound carries its elements' errors in proportion.", "The states at the Fermi level are averaged over about 0.1 eV.", "The formation energy is relative to bcc W, bcc Mo, fcc Pt and N₂ molecules.", "Our list of phases has no other structure of this formula, so none was compared."], "structure": {"cell": {"a": 4.086, "c": 4.075}, "sites": [["W", "1a", 0, 0, 0], ["Mo", "2e", 0, 0.5, 0.5], ["Pt", "1c", 0.5, 0.5, 0], ["N", "1b", 0, 0, 0.5]], "relaxed_in": "r²SCAN", "before_relaxation": {"source": "a calculated one from the Alexandria database", "space_group": "P4/mmm", "cell": {"a": 4.115, "c": 4.105}, "sites": [["W", "1a", 0, 0, 0], ["Mo", "2e", 0, 0.5, 0.5], ["Pt", "1c", 0.5, 0.5, 0], ["N", "1b", 0, 0, 0.5]]}}, "values": {"formation_energy_eV_per_atom": -0.232, "energy_above_hull_meV_per_atom": 126, "cohesive_energy_eV_per_atom": 6.17, "band_gap_eV": 0.0, "states_at_fermi_level_per_eV_per_atom": 0.67, "unenhanced_sommerfeld_coefficient_mJ_per_K2_per_mol_of_atoms": 1.58, "density_g_per_cm3": 14.28, "volume_Å3_per_atom": 13.6, "magnetic_order": "none", "formation_energy_with_spin_orbit_eV_per_atom": -0.222, "band_gap_with_spin_orbit_eV": 0.0, "states_at_fermi_level_with_spin_orbit_per_eV_per_atom": 0.69, "dimensions_of_bonding": 3, "is_polar": false, "nearest_neighbours_Å": {"Mo–N": 2.04, "W–N": 2.04, "Mo–Pt": 2.89}, "neighbours": {"W": "2 N at 2.04 Å (180° apart), 8 Mo at 2.89 Å and 4 Pt at 2.89 Å", "Mo": "2 N at 2.04 Å (180° apart), 4 W at 2.89 Å, 4 Pt at 2.89 Å and 4 Mo at 2.89 Å", "Pt": "8 Mo at 2.89 Å and 4 W at 2.89 Å [cuboctahedron]", "N": "2 W at 2.04 Å and 4 Mo at 2.04 Å [NW₂Mo₄ octahedron]"}, "lowest_mixture_of_other_formulas": [{"formula": "MoPt", "space_group": "Pmma", "share_of_atoms": 0.4, "formation_energy_eV_per_atom": -0.348, "structure_is_from": "the Materials Project"}, {"formula": "Mo5N6", "space_group": "P6_3/mcm", "share_of_atoms": 0.367, "formation_energy_eV_per_atom": -0.595, "structure_is_by_analogy": true}, {"formula": "W7Mo", "space_group": "R-3m", "share_of_atoms": 0.222, "formation_energy_eV_per_atom": -0.003, "structure_is_from": "Alexandria"}, {"formula": "WMo", "space_group": "Pm-3m", "share_of_atoms": 0.011, "formation_energy_eV_per_atom": -0.008, "structure_is_from": "OQMD"}], "energy_above_that_mixture_meV_per_atom": 126}, "notes_on_the_results": {"notes": ["No lower state came from starting with parallel or opposed spins. The first, coarse run had moments, which died in the relaxation."]}, "run_times": {"relaxation_and_ground_state": ["The learned potential PET-MAD, first guess at the structure, which DFT may not use (5 atoms): 12 s on 4 vCPUs (Intel Xeon).", "r²SCAN single point, 11 runs: from 4 s (5 atoms, 432 k-points, light settings) to 17 s (10 atoms, 6×6×6 k-mesh, spin-polarised, light settings) on 4 vCPUs (AMD EPYC), summing to 1.9 min.", "r²SCAN relaxation, 2 runs (5 atoms, 588 k-points, spin-polarised, 5 steps): 15 to 16 s each on 4 vCPUs (AMD EPYC).", "r²SCAN single point with band energies (5 atoms, 640 k-points, bands at 283 k-points): 13 s on 4 vCPUs (AMD EPYC).", "r²SCAN single point with density of states (5 atoms, 250 k-points, 2,000-point k-mesh for the density of states): 11 s on 4 vCPUs (AMD EPYC).", "r²SCAN+SOC single point with density of states (5 atoms, 250 k-points, 2,000-point k-mesh for the density of states): 10 s on 16 vCPUs (AMD EPYC).", "Together these used 15 vCPU-minutes."]}}